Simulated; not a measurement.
{"formula": "Sr3CaCu4O8", "space_group": "Pmmm", "property": "electronic permittivity and Born charges", "method": {"name": "HSE06 perturbation theory, with the ions held, on the structure from r²SCAN, in its magnetic order", "program": "dft", "known_error": "In our tests of HSE06 on 15 magnetic insulators, beside four in which it gave no value or didn't finish, the electronic permittivity was typically 6% from the measured one, and no crystal's mean error was much over 10%, except in two compounds of Eu, whose values were 20 and 51% too high."}, "notes": ["The indices and the reflectance, at normal incidence, hold well below the gap and above the vibrations, and the polarisability is by Clausius and Mossotti's relation. A single permittivity is a mean over directions, and the single index and the reflectance follow from the mean electronic permittivity. The principal indices are listed lowest first, and the birefringence is their spread.", "Tensors have x along a and y in the plane of a and b, and a Born tensor is that of the atom at its site's listed position, with a row for each direction of the field. An element's sites are numbered in the structure's order.", "The remaining notes are on the crystal's structure and ground state.", "r²SCAN can choose the wrong magnetic order, or give one to a crystal that really has none."], "caution": "Some of these results are doubtful; see the notes after them.", "structure": {"cell": {"a": 3.372, "b": 3.901, "c": 15.558}, "sites": [["Sr", "1a", 0, 0, 0], ["Sr", "2q", 0, 0, 0.2527], ["Ca", "1c", 0, 0, 0.5], ["Cu", "2t", 0.5, 0.5, 0.1262], ["Cu", "2t", 0.5, 0.5, 0.3777], ["O", "1f", 0.5, 0.5, 0], ["O", "1h", 0.5, 0.5, 0.5], ["O", "2s", 0.5, 0, 0.1266], ["O", "2s", 0.5, 0, 0.3818], ["O", "2t", 0.5, 0.5, 0.2524]], "relaxed_in": "r²SCAN", "starting_structure": "a calculated one from the Materials Project"}, "values": {"electronic_permittivity": 4.95, "refractive_index": 2.23, "principal_refractive_indices": [1.912, 2.364, 2.37], "birefringence": 0.458, "reflectance_below_the_gap": 0.144, "electronic_polarisability_Å3_per_formula_unit": 27.8, "electronic_permittivity_tensor": [[3.66, 0, 0], [0, 5.62, 0], [0, 0, 5.59]], "born_charges_e": [{"site": "Sr1", "mean": 2.47, "tensor": [[2.9, 0, 0], [0, 2.28, 0], [0, 0, 2.22]]}, {"site": "Sr2", "mean": 2.49, "tensor": [[2.89, 0, 0], [0, 2.29, 0], [0, 0, 2.29]]}, {"site": "Ca", "mean": 2.4, "tensor": [[2.81, 0, 0], [0, 2.17, 0], [0, 0, 2.23]]}, {"site": "Cu1", "mean": 1.95, "tensor": [[0.4, 0, 0], [0, 2.73, 0], [0, 0, 2.7]]}, {"site": "Cu2", "mean": 1.93, "tensor": [[0.37, 0, 0], [0, 2.71, 0], [0, 0, 2.71]]}, {"site": "O1", "mean": -2.22, "tensor": [[-1.66, 0, 0], [0, -1.83, 0], [0, 0, -3.16]]}, {"site": "O2", "mean": -2.12, "tensor": [[-1.53, 0, 0], [0, -1.72, 0], [0, 0, -3.11]]}, {"site": "O3", "mean": -2.2, "tensor": [[-1.64, 0, 0], [0, -3.18, 0], [0, 0, -1.79]]}, {"site": "O4", "mean": -2.2, "tensor": [[-1.62, 0, 0], [0, -3.16, 0], [0, 0, -1.81]]}, {"site": "O5", "mean": -2.23, "tensor": [[-1.66, 0, 0], [0, -1.84, 0], [0, 0, -3.2]]}]}, "ground_state": {"method": "r²SCAN", "program": "dft", "energy_above_hull_meV_per_atom": 17, "magnetic_order": "antiferromagnetic"}, "notes_on_the_results": {"notes": ["Those differ slightly, which adds to the error of any difference between the runs, and can by itself fail a check.", "The field's first k-mesh was too coarse, so HSE06's response is from a finer one.", "Where the gap without exact exchange is narrow or closed, as it is here, HSE06's electronic permittivity can be far off.", "The structure's stability wasn't tested in HSE06. In PBEsol+U a vibration at Γ is imaginary, at 104i cm⁻¹.", "The remaining notes are on the crystal's structure and ground state.", "Without a U, the gap in r²SCAN of a compound with moments on an open d shell can be several times too narrow."]}, "run_times": {"this_property": ["HSE06 single point (32 atoms, 24 k-points, spin-polarised): 79 s on 16 vCPUs (AMD EPYC).", "HSE06 DFPT permittivity and Born charges with their ground state (32 atoms, 24 k-points, spin-polarised): 91 min on 32 vCPUs (Intel Xeon).", "PBEsol+U single point, 2 runs (32 atoms, 24 k-points, spin-polarised): 18 to 24 s each on 4 vCPUs (AMD EPYC).", "PBEsol+U single point (32 atoms, 96 k-points, spin-polarised): 17 s on 16 vCPUs (AMD EPYC).", "PBEsol+U search for the lowest filling of the orbitals (32 atoms, 9 k-points, spin-polarised, light settings): 2.3 min on 4 vCPUs (AMD EPYC).", "PBEsol+U single point with band energies, 3 runs (32 atoms, 96 k-points, spin-polarised): from 19 s (bands at 16 k-points) to 66 s (bands at 48 k-points) on 16 vCPUs (AMD EPYC), summing to 2.2 min.", "HSE06 DFPT permittivity and Born charges with their ground state (32 atoms, 147 k-points, further k-points of its own for the field's response, spin-polarised): 1.7 h on 32 vCPUs (Intel Xeon).", "Together these used 105 vCPU-hours."]}}